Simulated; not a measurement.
{"material": "amorphous SiO₂/largely crystalline HfO₂ with an oxide layer of 50% Ba and 50% Li", "family": "dipole layers between amorphous silica and largely crystalline hafnia", "design": {"dopant": "Li", "codopant": "Ba", "share": 50}, "added_cations_1e14_per_cm2": {"Ba": 3.63, "Li": 3.63}, "method": "Learned potentials made this structure. NEP89 quenched the two films, and PET-MAD relaxed them, and then, with every mass set to 25 u, melted the middle of the stack at 5000 K, held it at 3200 K for 4.5 ps, cooled it to 1400 K in 9 ps and then to 100 K, and relaxed it. r²SCAN at 500 eV (PAW, Γ point, dipole correction) then relaxed it for up to 12 steps, towards 0.12 eV/Å. Atoms tagged 0 stayed where the potentials put them, and those tagged 2 moved as one body. The undoped stacks' and crystalline oxides' values were calculated beforehand in the DFT code, with the same PAW files. A threshold shift is the vacuum step of a blank, which is the same stack with a layer of HfO₂, less this stack's.", "check_against_measurements": "This method missed its check: for six elements, differences between mean shifts were 0.32 V off, where 0.25 was allowed and predicting no change gives 0.44. That supports a large change's direction, and not its size. The other quantities are unchecked. No measured shift was compared for Ba. No measured shift was compared for Li.", "limits": "There is no silicon channel, gate metal or fixed charge, and the layer was put at the interface by hand. The potentials have no explicit long-range electrostatics. PET-MAD's energies favour large dipoles more than r²SCAN's do, so it probably exaggerates differences between layers. The slab's free faces can set its gap. The melt's height is fixed by an assumed volume for each oxide, which the added thickness mostly repeats.", "note": "This is one small glass. Its step scatters from glass to glass by 0.6 to 1.2 V, depending on the layer, so only the mean of many is a prediction. A state's shares are as the DFT code divides it among the atoms, and another division would give other shares.", "zero_of_the_shifts": "The blank only adds HfO₂ to HfO₂, which should shift nothing, yet its vacuum step lies 0.26 ± 0.05 V from that of the stack with no layer, for an unknown cause. So the zero of these shifts is unsure by about that much, and those from the blank were mostly more negative than the measured ones.", "threshold_shift_of_all_cells_V": {"mean": -1.158, "standard_error": 0.077, "cells": 126, "mean_from_the_stack_with_no_layer": -0.893}, "r2SCAN": {"vacuum_step_hafnia_less_silica_eV": 0.369, "slab_gap_eV": 3.579, "highest_filled_state_shares": {"O": 0.91, "Si": 0.0, "Hf": 0.03, "Li": 0.04, "Ba": 0.02}, "lowest_empty_state_shares": {"O": 0.68, "Si": 0.28, "Hf": 0.0, "Li": 0.01, "Ba": 0.03}, "threshold_shift_V": -1.165, "largest_force_left_eV_per_angstrom": 0.113, "dopants": {"Ba": {"effective_coordination_number": 5.21, "oxygen_bond_angstrom": 2.651, "share_of_its_oxygens_on_Si": 0.43, "share_of_its_oxygens_on_Hf": 0.62}, "Li": {"effective_coordination_number": 3.12, "oxygen_bond_angstrom": 1.948, "share_of_its_oxygens_on_Si": 0.42, "share_of_its_oxygens_on_Hf": 0.75}}, "Si_O_Si_bridges": 45, "oxygens_on_one_Si": 6, "O_O_bonds": 0}, "structure_from_the_learned_potentials": {"cell_angstrom": [10.5, 10.5, 29.0], "elements": "O Si O O Si O O O Si O O O Si Si O O Si O O Si Si Si O O O O O O O Si Si O O Si O Si Si O Si O O O O O O O Si O O Si O Si O Si O Si O O O Si O O O Si O O Si Si O O O O O O Hf O O Hf O Hf O Hf O O Hf O O O O O O Hf O O Hf Hf O O Hf O Hf O O O O O O Hf Hf Hf O Hf O Hf Hf O Hf O O O O Hf O O O Hf Hf O O Hf O O O Hf O O Hf O O O Hf O O O Li Ba Li O O O O Li Ba O Ba Ba Li O", "tags": "11101001111001111000000001101101110011010000100011111010011010010000101122212222121121212211212111112211211111222112112211221221122212111222122111111111111111", "positions_angstrom": [[0.454, 8.352, 12.732], [9.782, 9.465, 12.427], [5.888, 6.04, 9.436], [5.727, 4.44, 7.56], [6.107, 8.337, 11.219], [9.86, 3.636, 6.161], [4.069, 10.345, 7.899], [7.425, 7.758, 10.47], [0.802, 1.545, 12.106], [6.848, 3.86, 9.954], [7.735, 6.209, 14.313], [3.89, 1.062, 5.557], [5.192, 7.603, 6.345], [6.106, 0.992, 11.073], [0.84, 4.676, 10.199], [3.2, 5.833, 9.48], [1.556, 5.993, 9.529], [2.062, 2.992, 5.909], [9.553, 6.292, 6.319], [6.739, 4.906, 8.718], [4.602, 10.347, 6.354], [10.162, 10.208, 6.786], [0.714, 2.523, 8.097], [4.682, 3.587, 5.472], [3.867, 2.398, 7.815], [8.713, 9.186, 13.58], [3.281, 3.514, 11.731], [0.279, 1.008, 5.989], [8.902, 2.306, 9.308], [8.496, 8.641, 9.64], [3.622, 2.554, 6.196], [1.295, 7.185, 10.592], [4.955, 1.52, 12.073], [6.47, 7.216, 14.26], [6.201, 0.14, 6.522], [4.479, 6.776, 9.188], [1.248, 7.028, 12.23], [0.563, 1.46, 10.512], [4.22, 1.172, 8.841], [3.236, 1.276, 10.102], [7.399, 4.626, 5.584], [4.439, 8.884, 5.647], [8.222, 4.952, 8.032], [5.248, 6.187, 5.55], [5.71, 1.256, 9.508], [1.017, 6.368, 8.026], [5.783, 4.693, 5.968], [9.318, 7.638, 8.654], [0.217, 5.732, 12.535], [0.07, 4.392, 11.624], [2.321, 1.178, 12.492], [3.451, 1.958, 11.594], [10.309, 0.474, 12.756], [8.778, 4.847, 6.485], [6.275, 9.924, 11.311], [7.301, 9.563, 7.024], [8.658, 9.953, 6.245], [0.52, 3.102, 12.516], [6.088, 7.716, 12.689], [10.303, 7.266, 7.41], [7.466, 1.819, 11.44], [10.142, 0.188, 8.341], [4.367, 7.405, 7.715], [8.094, 2.995, 10.511], [7.586, 9.566, 8.627], [0.325, 8.695, 6.756], [10.347, 1.604, 9.108], [0.586, 2.57, 6.481], [8.999, 4.045, 11.349], [6.732, 8.081, 6.622], [9.348, 9.382, 10.83], [4.719, 7.882, 10.412], [8.706, 9.467, 21.513], [5.206, 6.744, 21.712], [1.707, 8.218, 23.098], [5.116, 6.409, 14.616], [3.448, 1.822, 23.522], [10.453, 0.382, 21.992], [5.2, 4.215, 21.516], [10.453, 5.631, 21.999], [8.022, 9.774, 17.593], [5.209, 8.218, 23.103], [4.864, 8.098, 17.585], [3.34, 2.974, 19.447], [6.954, 0.38, 21.999], [1.335, 8.104, 18.149], [6.952, 1.82, 23.527], [9.768, 7.924, 16.007], [10.456, 9.513, 23.465], [1.704, 6.744, 21.71], [1.622, 5.386, 17.778], [8.892, 4.128, 19.172], [1.703, 1.494, 21.706], [7.463, 1.014, 15.805], [8.7, 2.967, 23.103], [1.776, 9.564, 19.409], [3.529, 0.254, 19.858], [10.466, 5.274, 19.914], [7.002, 1.143, 17.807], [3.401, 5.496, 19.883], [1.701, 2.966, 23.099], [6.96, 9.514, 23.475], [0.228, 3.224, 15.677], [8.358, 2.546, 18.082], [3.456, 7.074, 23.522], [0.362, 2.874, 18.753], [4.666, 5.35, 17.687], [5.039, 4.247, 19.275], [0.671, 1.865, 16.989], [3.27, 6.896, 17.923], [10.453, 1.819, 23.523], [3.454, 5.631, 21.997], [8.705, 6.744, 21.711], [3.686, 1.492, 18.142], [1.697, 4.24, 19.416], [8.703, 1.497, 21.71], [10.47, 6.754, 17.481], [3.39, 8.219, 19.599], [3.458, 9.516, 23.474], [10.458, 7.072, 23.526], [6.743, 8.514, 15.242], [8.517, 9.187, 19.469], [5.212, 9.465, 21.517], [5.204, 1.493, 21.713], [7.004, 4.894, 19.604], [8.707, 8.218, 23.1], [6.954, 5.629, 22.0], [9.306, 7.535, 18.813], [2.625, 2.446, 16.727], [3.454, 0.38, 21.996], [6.944, 4.262, 23.477], [1.71, 9.465, 21.512], [1.972, 0.274, 17.793], [5.2, 2.968, 23.102], [6.784, 8.124, 19.606], [10.387, 10.264, 19.832], [5.148, 9.21, 19.322], [8.695, 4.217, 21.519], [6.958, 7.07, 23.528], [1.701, 4.215, 21.516], [8.584, 9.796, 15.608], [10.446, 4.262, 23.473], [3.449, 4.265, 23.474], [6.955, 0.274, 19.778], [3.464, 7.324, 14.544], [6.941, 6.702, 17.365], [5.367, 9.306, 16.286], [5.522, 2.608, 18.121], [2.63, 6.72, 12.933], [5.142, 0.11, 17.677], [2.532, 7.096, 16.08], [1.026, 9.256, 16.464], [2.411, 4.563, 15.295], [10.282, 0.27, 16.06], [8.397, 3.61, 15.23], [4.778, 5.332, 12.18], [9.286, 7.283, 14.23], [9.12, 5.152, 17.466]]}, "structure_after_r2SCAN": {"cell_angstrom": [10.5, 10.5, 29.0], "elements": "O Si O O Si O O O Si O O O Si Si O O Si O O Si Si Si O O O O O O O Si Si O O Si O Si Si O Si O O O O O O O Si O O Si O Si O Si O Si O O O Si O O O Si O O Si Si O O O O O O Hf O O Hf O Hf O Hf O O Hf O O O O O O Hf O O Hf Hf O O Hf O Hf O O O O O O Hf Hf Hf O Hf O Hf Hf O Hf O O O O Hf O O O Hf Hf O O Hf O O O Hf O O Hf O O O Hf O O O Li Ba Li O O O O Li Ba O Ba Ba Li O", "tags": "11101001111001111000000001101101110011010000100011111010011010010000101122212222121121212211212111112211211111222112112211221221122212111222122111111111111111", "positions_angstrom": [[0.394, 8.387, 12.71], [9.671, 9.444, 12.419], [5.884, 6.036, 9.435], [5.727, 4.44, 7.56], [6.04, 8.322, 11.203], [9.86, 3.636, 6.161], [4.069, 10.345, 7.899], [7.389, 7.771, 10.479], [0.703, 1.532, 12.131], [6.811, 3.816, 9.906], [7.412, 5.97, 14.083], [3.89, 1.062, 5.557], [5.192, 7.603, 6.345], [6.044, 0.974, 11.102], [0.815, 4.684, 10.189], [3.18, 5.853, 9.487], [1.532, 6.006, 9.536], [2.062, 2.992, 5.909], [9.553, 6.292, 6.319], [6.739, 4.906, 8.718], [4.602, 10.347, 6.354], [10.162, 10.208, 6.786], [0.714, 2.523, 8.097], [4.682, 3.587, 5.472], [3.867, 2.398, 7.815], [8.492, 9.063, 13.422], [3.095, 3.418, 11.599], [0.279, 1.008, 5.989], [8.87, 2.258, 9.274], [8.477, 8.63, 9.643], [3.622, 2.554, 6.196], [1.194, 7.216, 10.544], [4.867, 1.527, 12.063], [6.167, 6.982, 14.131], [6.201, 0.14, 6.522], [4.479, 6.776, 9.188], [1.132, 7.044, 12.182], [0.531, 1.48, 10.522], [4.22, 1.172, 8.841], [3.203, 1.157, 10.076], [7.399, 4.626, 5.584], [4.439, 8.884, 5.647], [8.222, 4.952, 8.032], [5.248, 6.187, 5.55], [5.692, 1.248, 9.525], [1.017, 6.368, 8.026], [5.783, 4.693, 5.968], [9.318, 7.638, 8.654], [0.071, 5.76, 12.47], [0.008, 4.392, 11.594], [2.222, 1.115, 12.493], [3.339, 1.873, 11.557], [10.169, 0.473, 12.739], [8.778, 4.847, 6.485], [6.218, 9.911, 11.37], [7.301, 9.563, 7.024], [8.658, 9.953, 6.245], [0.472, 3.115, 12.508], [5.852, 7.578, 12.594], [10.303, 7.266, 7.41], [7.401, 1.818, 11.44], [10.142, 0.188, 8.341], [4.367, 7.405, 7.715], [8.051, 2.951, 10.472], [7.586, 9.566, 8.627], [0.325, 8.695, 6.756], [10.347, 1.604, 9.108], [0.586, 2.57, 6.481], [8.963, 4.012, 11.268], [6.732, 8.081, 6.622], [9.33, 9.394, 10.794], [4.689, 7.952, 10.312], [7.994, 9.201, 21.313], [4.494, 6.478, 21.512], [0.995, 7.952, 22.898], [4.829, 6.153, 14.483], [2.736, 1.556, 23.321], [9.741, 0.116, 21.791], [4.487, 3.948, 21.315], [9.741, 5.364, 21.798], [7.439, 9.555, 17.418], [4.496, 7.951, 22.902], [4.22, 7.838, 17.394], [2.638, 2.703, 19.224], [6.242, 0.114, 21.799], [0.689, 7.805, 17.962], [6.24, 1.554, 23.327], [9.204, 7.641, 15.889], [9.744, 9.247, 23.265], [0.992, 6.477, 21.51], [0.953, 5.119, 17.554], [8.195, 3.845, 19.013], [0.991, 1.228, 21.506], [6.862, 0.747, 15.61], [7.988, 2.7, 22.902], [1.096, 9.294, 19.208], [2.853, -0.008, 19.654], [9.777, 5.023, 19.688], [6.335, 0.867, 17.616], [2.692, 5.229, 19.669], [0.989, 2.7, 22.899], [6.247, 9.247, 23.275], [-0.408, 2.945, 15.463], [7.652, 2.3, 17.89], [2.744, 6.808, 23.321], [-0.311, 2.611, 18.516], [3.994, 5.064, 17.489], [4.337, 3.966, 19.083], [0.082, 1.596, 16.771], [2.615, 6.638, 17.738], [9.741, 1.553, 23.323], [2.742, 5.364, 21.796], [7.993, 6.478, 21.511], [3.036, 1.214, 17.939], [1.007, 3.974, 19.215], [7.991, 1.231, 21.509], [9.779, 6.455, 17.392], [2.721, 7.958, 19.413], [2.746, 9.25, 23.273], [9.745, 6.805, 23.326], [6.334, 8.268, 15.115], [7.846, 8.938, 19.291], [4.499, 9.198, 21.316], [4.492, 1.227, 21.513], [6.303, 4.619, 19.407], [7.995, 7.951, 22.899], [6.241, 5.363, 21.8], [8.591, 7.262, 18.675], [2.015, 2.161, 16.482], [2.741, 0.114, 21.796], [6.232, 3.996, 23.276], [0.998, 9.199, 21.312], [1.326, 0.0, 17.602], [4.488, 2.702, 22.901], [6.096, 7.878, 19.425], [9.701, 9.994, 19.624], [4.465, 8.955, 19.136], [7.983, 3.95, 21.318], [6.246, 6.804, 23.327], [0.989, 3.949, 21.316], [8.044, 9.574, 15.469], [9.734, 3.996, 23.272], [2.737, 3.999, 23.273], [6.258, 0.01, 19.572], [3.18, 7.069, 14.505], [6.271, 6.417, 17.274], [4.841, 9.027, 16.119], [4.856, 2.335, 17.948], [2.521, 6.638, 12.797], [4.491, -0.158, 17.447], [2.011, 6.836, 15.854], [0.454, 8.881, 16.242], [1.784, 4.325, 15.111], [9.754, -0.009, 15.852], [7.739, 3.36, 15.22], [4.618, 5.188, 12.099], [8.927, 7.072, 14.096], [8.412, 4.865, 17.306]]}, "run_times": ["melt and quench of 2 cells with the learned potential PET-MAD, 64 runs (158 atoms): 1,966 to 4,964 s each on 4 vCPUs (AMD EPYC, Intel Xeon).", "r²SCAN relaxation, 126 runs (158 atoms): 101 to 1,729 s each on 16 vCPUs (AMD EPYC, Intel Xeon).", "HSE06 single point, 4 runs (158 atoms): 410 to 620 s each on 16 vCPUs (AMD EPYC)."]}